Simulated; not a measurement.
{"material": "α-In₂Se₃ (fourfold side up) on α-In₂Se₃ (fourfold side down), antiparallel, at +1% biaxial strain", "series": ["α-In₂Se₃ (fourfold side up) on α-In₂Se₃ (fourfold side down), antiparallel: the biaxial strain changes"], "method": "Plane-wave PAW DFT in VASP, with static nuclei and a dipole correction, for a free-standing stack. It's relaxed in r²SCAN+rVV10 at 380 eV and 9×9 k-points, and again in each of rev-vdW-DF2, optB86b-vdW and LDA, on that method's own lattice. The lattice is the lone layer's, with the stated strain (positive is tensile). HSE06-D3(BJ) gives single points on the r²SCAN+rVV10 structures, at 350 eV and 6×6 k-points. Levels are generalised Kohn–Sham ones, on the mesh and the lines of symmetry, or for HSE06 on its mesh and at the main method's edges and valleys. Spin–orbit coupling is left out unless it's named, and starts with spin were tried in r²SCAN+rVV10. Each layer's type of structure is assumed, and it may never have been made in that form. The whole upper layer is shifted along the cell's long diagonal, and at each shift only its mean place in the plane is held. Each stacking keeps its symmetry, which in the hollows is threefold. Barriers and stresses are read from a Fourier series through those energies and slopes. Real bilayers switch by moving their walls, so the barrier gives no coercive field. The FFT grids are set by hand, so that compared runs share them, and VASP warns wherever one is under its accurate size.", "definitions": "In the eclipsed stacking the facing anions lie over each other, and the hollow ones are a third and two thirds of the cell's long diagonal from it. A stacking's letters are its planes' sites from the bottom, with capitals for the anions and a space between layers. Two layers are parallel if the sites run the same way from the first plane of each to its second. The binding energy is against the layers alone on the same lattice, per area of one interface, and a spacing is between the facing planes of atoms. The potential's step is the electrostatic potential in the vacuum above less that below, and so is positive where the dipole points up. An electron's vacuum level is that much higher below than above. The polarisation is the dipole per area, which is ε₀ times the step. The moved electrons are those that cross the middle of a gap as the layers are put together.", "known_errors": ["Against measurements, r²SCAN+rVV10's mean absolute error, as a share of their mean, is 16% for the steps of BN's and four dichalcogenides' parallel stacks of 2 to 6 layers (chiefly Wang et al., arXiv:2108.07659, and Cao et al., arXiv:2407.20303; 14 values, mostly too low; 18% in changes between like cases, with 13 of 16 the right way; mark met); 2.8% for a BN bilayer's steps up to 1.7 GPa (arXiv:2609.30491; 5 values, mostly too high; 13% in changes between like cases, with 10 of 10 the right way; mark met); 6% for the splittings at K between the layers of WSe₂ (2 values; 36% in changes between like cases, with 1 of 1 the right way; mark met); 7% for bilayers' shear modes (10 values, mostly too low; 29% in changes between like cases, with 4 of 4 the right way; mark met); 6% for their breathing modes (7 values, mostly too low; 48% in changes between like cases, with 5 of 5 the right way; mark met); 51% for a shear wall's width in WS₂ (Weston et al., arXiv:1911.12664, who don't define it; 1 value, too high; mark missed); 0.3% for hexagonal layers' lattice constants, against their bulk crystals' (11 values, mostly too high; 2.2% in changes between like cases, with 53 of 53 the right way; mark met); 1.6% for the distances between layers' middles, against their bulk crystals' (13 values, mostly too high; 3.4% in changes between like cases, with 67 of 67 the right way; mark met). The marks are our own, and were set beforehand.", "Barriers and binding energies weren't checked against measurements. In an early sample of these bilayers, the bridge's energy differs from the RPA's by 6% (40 cases, and 30% at worst) in r²SCAN+rVV10, and by 77% (40 cases, mostly above, and 124% at worst) in HSE06-D3(BJ). Neither the RPA nor HSE06-D3(BJ) has its own spacings, on which that energy depends steeply.", "The LDA has no long-range dispersion. Its binding energies in an early sample of bilayers differ from r²SCAN+rVV10's by 34% (144 cases, mostly below, and 50% at worst).", "In an early sample, Quantum ESPRESSO differs from VASP by 7% (47 cases, mostly below, and at worst −9.9 against +1.9 mV) in the step, and 11% (56 cases, mostly below, and 18% at worst) in the bridge's energy. Each such percentage is the sum of the differences' sizes over the sum of the values'. A later case can differ by more than the sample's worst.", "A Janus layer's own step differs between the codes through Quantum ESPRESSO's potentials, which were made for PBE. In one MoSSe layer its step is 11% under VASP's with PseudoDojo's and 5% over with SG15's, while harder potentials move VASP's by under 2%.", "Band edges and gaps weren't checked against measurements. These methods' gaps, HSE06's included, are usually under a free layer's quasiparticle gap.", "Sliding needn't be the easiest way out of a hollow, since a layer of this type can also change into its β form. "], "layers_from_the_bottom": [{"layer": "α-In₂Se₃ (fourfold side down)", "structure": "of α-In₂Se₃'s type", "r²SCAN+rVV10": {"own_lattice_constant_A": 4.028, "strain_percent": 1.0, "size_of_its_own_step_V": 1.345}}, {"layer": "α-In₂Se₃ (fourfold side up)", "structure": "of α-In₂Se₃'s type", "r²SCAN+rVV10": {"own_lattice_constant_A": 4.028, "strain_percent": 1.0, "size_of_its_own_step_V": 1.345}}], "symmetry": "The two hollow stackings are each other's mirror images, with the same energy and opposite dipoles. So only the first is listed, and the bridge and the eclipsed stacking have no vertical dipole.", "lattice_constant_A": {"r²SCAN+rVV10": 4.068, "rev-vdW-DF2": 4.097, "optB86b-vdW": 4.088, "LDA": 4.021}, "binding_energy_in_the_lower_hollow_meV_per_A2": {"r²SCAN+rVV10": 16.14, "LDA": 11.83}, "stackings": {"first hollow": {"sites": "AbBcA BaCcB", "spacing_A": {"r²SCAN+rVV10": 3.045, "rev-vdW-DF2": 2.892, "optB86b-vdW": 2.899, "LDA": 2.757}, "potential's_step_mV": {"r²SCAN+rVV10": 17.5, "rev-vdW-DF2": 33.4, "optB86b-vdW": 31.4, "LDA": 42.8, "HSE06-D3(BJ)": 12.1}, "upward_force_left_on_the_upper_layer_eV_per_A_per_cell": {"HSE06-D3(BJ)": -0.106}, "electrons_moved_up_1e12_per_cm2": {"r²SCAN+rVV10": [-0.73]}, "rise_of_the_mean_potential_at_the_atoms_between_the_layers_mV": {"r²SCAN+rVV10": 17.2, "rev-vdW-DF2": 34.0, "rev-vdW-DF2 with spin–orbit coupling": 34.5, "optB86b-vdW": 32.1, "LDA": 43.6, "HSE06": 11.3}, "shear_mode_of_rigid_layers_per_cm": {"r²SCAN+rVV10": 12.8, "optB86b-vdW": 13.4, "LDA": 14.3}, "breathing_mode_of_rigid_layers_per_cm": {"r²SCAN+rVV10": 21.5, "rev-vdW-DF2": 22.3, "optB86b-vdW": 22.2, "LDA": 24.1}, "gap_eV": {"r²SCAN+rVV10": 0.95, "optB86b-vdW": 0.45, "LDA": 0.37, "HSE06": 1.315}, "valence_and_conduction_edges_against_the_vacuum_above_eV": {"r²SCAN+rVV10": [-5.332, -4.382], "optB86b-vdW": [-5.215, -4.765], "LDA": [-5.099, -4.73], "HSE06": [-5.562, -4.247]}, "their_places": {"r²SCAN+rVV10": ["0.42 of the way from Γ to K, with 51% and 49% on the layers from the bottom", "Γ, with 49% and 51% on the layers from the bottom"], "rev-vdW-DF2 with spin–orbit coupling": ["0.42 of the way from Γ to K, with 51% and 49% on the layers from the bottom", "Γ, with 49% and 51% on the layers from the bottom"], "HSE06": ["0.42 of the way from Γ to K, with 51% and 49% on the layers from the bottom", "Γ, with 50% and 50% on the layers from the bottom"]}}, "bridge": {"sites": "midway between the hollows", "energy_over_the_first_hollow_meV_per_cell": {"r²SCAN+rVV10": 23.56, "LDA": 27.11, "HSE06-D3(BJ)": 36.06}, "spacing_A": {"r²SCAN+rVV10": 3.194, "LDA": 2.909}, "upward_force_left_on_the_upper_layer_eV_per_A_per_cell": {"HSE06-D3(BJ)": -0.101}}, "eclipsed": {"sites": "AbBcA AcBbA", "energy_over_the_first_hollow_meV_per_cell": {"r²SCAN+rVV10": 105.58, "LDA": 109.12, "HSE06-D3(BJ)": 168.97}, "spacing_A": {"r²SCAN+rVV10": 3.899, "rev-vdW-DF2": 3.798, "optB86b-vdW": 3.791, "LDA": 3.724}, "upward_force_left_on_the_upper_layer_eV_per_A_per_cell": {"HSE06-D3(BJ)": -0.083}}}, "sliding_between_the_hollows": {"change_in_the_step_from_the_first_to_the_second_mV": {"r²SCAN+rVV10": -35.0, "rev-vdW-DF2": -66.8, "optB86b-vdW": -62.7, "LDA": -85.5, "HSE06-D3(BJ)": -24.2}, "half_the_change_in_polarisation_pC_per_m": {"r²SCAN+rVV10": 0.155, "rev-vdW-DF2": 0.296, "optB86b-vdW": 0.278, "LDA": 0.379, "HSE06-D3(BJ)": 0.107}, "methods_agree_on_that_change's_sign": "yes", "barrier_from_the_lower_hollow_meV_per_cell": {"r²SCAN+rVV10": 23.56, "LDA": 27.11}, "barrier_from_the_lower_hollow_meV_per_A2": {"r²SCAN+rVV10": 1.644, "LDA": 1.936}, "largest_shear_stress_out_of_the_lower_hollow_MPa": {"r²SCAN+rVV10": 352.0, "LDA": 415.0}}, "lone_wall_between_opposite_domains": {"model": "These are worked out from each method's sliding curve and the layer's stiffness, by the continuum Frenkel–Kontorova model of two flat sheets that share the strain, and not from a cell with a wall in it. A shear wall runs along the slip, and a tensile one across it. The width is the slip over its steepest gradient.", "layer's_C11_and_C12_N_per_m": {"r²SCAN+rVV10": [72.0, 27.3], "rev-vdW-DF2": [61.9, 23.3], "optB86b-vdW": [62.8, 23.7], "LDA": [67.5, 26.7]}, "shear_wall's_energy_eV_per_nm": {"r²SCAN+rVV10": 0.726, "optB86b-vdW": 0.699, "LDA": 0.743}, "shear_wall's_width_nm": {"r²SCAN+rVV10": 3.42, "optB86b-vdW": 3.09, "LDA": 2.97}, "tensile_wall's_energy_eV_per_nm": {"r²SCAN+rVV10": 1.303, "optB86b-vdW": 1.252, "LDA": 1.353}, "tensile_wall's_width_nm": {"r²SCAN+rVV10": 6.14, "optB86b-vdW": 5.53, "LDA": 5.41}}, "r²SCAN+rVV10_along_the_long_diagonal": {"shift_from_the_eclipsed_stacking_A": [0.0, 1.174, 2.349, 2.936, 3.523], "energy_meV_per_cell": [105.58, 61.79, 0.0, 12.18, 23.56], "spacing_A": [3.899, 3.391, 3.045, 3.107, 3.194], "potential's_step_mV": [0.0, 15.6, 17.5, 18.3, 0.0]}, "r²SCAN+rVV10_structure_in_the_first_hollow": {"cell_A": [[3.523, -2.034, 0.0], [3.523, 2.034, 0.0], [0.0, 0.0, 31.0]], "fractional_positions": {"Se": "0.0000 0.0000 0.2347; 0.3333 0.3333 0.3551; 0.0000 0.0000 0.4509; 0.3333 0.3333 0.5491; 0.6667 0.6667 0.6449; 0.3333 0.3333 0.7653", "In": "0.3333 0.3333 0.2741; 0.6667 0.6667 0.4091; 0.0000 0.0000 0.5909; 0.6667 0.6667 0.7259"}}, "run_times": ["r²SCAN+rVV10 relaxation in VASP, 4 runs (5 atoms): 115 to 255 s each on 8 vCPUs (AMD EPYC, Intel Xeon).", "r²SCAN+rVV10 relaxation in VASP, 9 runs (5 to 10 atoms): 334 to 3,106 s each on 16 vCPUs (AMD EPYC, Intel Xeon).", "r²SCAN+rVV10 single point and bands in VASP (10 atoms): 355 s on 16 vCPUs (AMD EPYC).", "r²SCAN+rVV10 single points in VASP (10 atoms): 826 s on 16 vCPUs (Intel Xeon).", "rev-vdW-DF2 relaxation in VASP, 7 runs (5 to 10 atoms): 78 to 436 s each on 8 vCPUs (AMD EPYC, Intel Xeon).", "rev-vdW-DF2 relaxation in VASP, 3 runs (10 atoms): 387 to 991 s each on 16 vCPUs (AMD EPYC, Intel Xeon).", "rev-vdW-DF2 single point and bands in VASP (10 atoms): 139 s on 16 vCPUs (Intel Xeon).", "rev-vdW-DF2 single point and bands with spin–orbit coupling in VASP (10 atoms): 679 s on 32 vCPUs (AMD EPYC).", "rev-vdW-DF2 single points in VASP (10 atoms): 499 s on 8 vCPUs (AMD EPYC).", "optB86b-vdW relaxation in VASP, 7 runs (5 to 10 atoms): 70 to 291 s each on 8 vCPUs (AMD EPYC).", "optB86b-vdW relaxation in VASP, 3 runs (10 atoms): 539 to 908 s each on 16 vCPUs (AMD EPYC).", "optB86b-vdW single point and bands in VASP (10 atoms): 149 s on 16 vCPUs (AMD EPYC).", "optB86b-vdW single points in VASP (10 atoms): 494 s on 8 vCPUs (AMD EPYC).", "LDA relaxation in VASP, 7 runs (5 to 10 atoms): 68 to 378 s each on 8 vCPUs (AMD EPYC, Intel Xeon).", "LDA relaxation in VASP, 3 runs (10 atoms): 472 to 622 s each on 16 vCPUs (AMD EPYC).", "LDA single point and bands in VASP (10 atoms): 112 s on 16 vCPUs (AMD EPYC).", "LDA single points in VASP (10 atoms): 666 s on 8 vCPUs (AMD EPYC).", "HSE06-D3(BJ) single point in VASP, 3 runs (10 atoms): 830 to 1,724 s each on 32 vCPUs (AMD EPYC).", "r²SCAN+rVV10 single points with spin in VASP (10 atoms): 898 s on 16 vCPUs (AMD EPYC).", "r²SCAN+rVV10 single points of the layers, together and alone, in VASP (10 atoms): 332 s on 16 vCPUs (AMD EPYC)."]}